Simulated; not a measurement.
{"formula": "Rh5Sn3", "space_group": "Pbam", "property": "Mössbauer parameters", "of": {"nucleus": "119Sn"}, "method": {"name": "r²SCAN", "program": "dft", "known_error": "In our tests its isomer shifts missed 27 measured ones by 0.12 mm/s on average, and its splittings were typically a quarter off, and too large for tin(II)."}, "notes": ["The parameters are for atoms at rest. Velocities are for the γ ray of 23.87 keV. The splitting has the sign of eQVzz, for the excited level's tabulated quadrupole moment Q of −132 mb (Stone, IAEA, INDC(NDS)-0833, 2021). A site's number counts its element's sites in the structure's order.", "The isomer shift is against CaSnO₃ or SnO₂, from the density at the nucleus by a straight line that is fitted to the measured shifts of 27 sites. How well it ranks similar crystals hasn't been tested.", "Spin–orbit coupling is left out, which can move the gradients at and beside Sn. In our tests it moved some heavy elements' by next to nothing, and Bi's in Bi₂Se₃ by over half."], "values": {"sites": {"Sn1": {"isomer_shift_mm_per_s": 1.39, "quadrupole_splitting_mm_per_s": -1.18, "Vzz_1e21_V_per_m2": 13.4, "asymmetry": 0.6, "Vzz_axis": "at 81° to its shortest bond (to Rh)"}, "Sn2": {"isomer_shift_mm_per_s": 1.41, "quadrupole_splitting_mm_per_s": -0.75, "Vzz_1e21_V_per_m2": 9.07, "asymmetry": 0.0, "Vzz_axis": "at 54° to its shortest bond (to Rh)"}}, "mean_isomer_shift_mm_per_s": 1.4}, "structure": {"cell": {"a": 5.601, "b": 10.955, "c": 4.169}, "sites": [["Rh", "2a", 0, 0, 0], ["Rh", "4g", 0.087, 0.261, 0], ["Rh", "4h", 0.1872, 0.6076, 0.5], ["Sn", "2c", 0, 0.5, 0], ["Sn", "4h", 0.1567, 0.8544, 0.5]], "relaxed_in": "r²SCAN", "starting_structure": "a calculated one, made by putting other elements into a structure from the Materials Project or the Crystallography Open Database and relaxing it with the learned potential PET-OMat"}, "ground_state": {"method": "r²SCAN", "program": "dft", "energy_above_hull_meV_per_atom": 4, "magnetic_order": "none"}, "notes_on_the_results": {"notes": ["By Löwdin's projections, Sn1's valence shell holds 1.27 s and 2.70 p electrons, of which the p orbital along the axis of Vzz holds 0.81 electrons, and the two across it 0.94 each on average; Sn2's valence shell holds 1.30 s and 2.56 p electrons, of which the p orbital along the axis of Vzz holds 0.80 electrons, and the two across it 0.88 each on average. These counts move charge from anions to cations, so they compare only between sites with like neighbours, and to about 0.03 electron. In our tests an imbalance of under 0.2 electron followed the gradient poorly. In a few test crystals an s electron was worth about +3.6 mm/s of shift, and a p electron −0.4."]}, "run_times": {"this_property": ["r²SCAN single point with electric field gradients, 2 runs (16 atoms): 24 s (378 k-points) and 29 s (704 k-points) on 16 vCPUs (Intel Xeon).", "r²SCAN single point (16 atoms, 378 k-points): 46 s on 16 vCPUs (Intel Xeon).", "Together these used 26 vCPU-minutes."]}}